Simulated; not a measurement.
{"formula": "MgNiGe", "space_group": "Pnma", "property": "surface energy and work function", "of": {"face": "(1 0 1)", "termination": "Mg2Ge, with Ni at 0.51 Å beneath it as cut"}, "method": {"name": "r²SCAN on a slab", "program": "dft", "known_error": "In our r²SCAN tests, work functions were 0.2 eV too low on average and up to 0.7 (37 faces of 16 crystals), and five elements' mean surface energies within 21% of measurement; compounds' are untested."}, "notes": ["The slab has no spin, so any moment that Ni would take up at the face is left out.", "The surface stress is rough: in our test on one face of a metal, it went from 0.8 to 1.9 N/m with the mesh and the thickness.", "The cut breaks 15.7 Mg–Ge (2.78 to 2.83 Å), 15.7 Mg–Mg (3.29 to 3.33 Å), 15.7 Mg–Ni (2.78 to 3.17 Å) and 5.2 Ni–Ge (2.42 Å) bonds per nm², for the two new faces together.", "The slab is bare and stoichiometric. A learned potential (PET-OMat) chose its cut and starting positions, from which r²SCAN relaxed it. A reconstruction may have been missed, and no other thickness was tried."], "values": {"surface_energy_J_per_m2": 1.05, "work_function_eV": 3.66, "tensile_surface_stress_averaged_over_directions_N_per_m": 0.5, "outer_atoms_move_out_from_slab_middle_A": {"Mg": -0.1, "Ge": -0.04}}, "structure": {"cell": {"a": 6.45, "b": 4.044, "c": 6.878}, "sites": [["Mg", "4c", 0.0036, 0.25, 0.1886], ["Ni", "4c", 0.3464, 0.25, 0.9444], ["Ge", "4c", 0.2094, 0.25, 0.6175]], "relaxed_in": "r²SCAN", "starting_structure": "a measured one from the Crystallography Open Database", "slab": {"atoms": 36, "thickness_A": 14.1, "surface_cell": {"a": 4.04, "b": 9.43, "gamma": 90.0}}}, "ground_state": {"method": "r²SCAN", "program": "dft", "energy_above_hull_meV_per_atom": 0, "magnetic_order": "none"}, "run_times": {"this_property": ["The learned potential PET-OMat, first guess at the structure, which DFT may not use (12 atoms): 8 s on 4 vCPUs (AMD EPYC).", "The learned potential PET-OMat, screening and relaxations of candidate slabs, 3 runs (at most 112 atoms): from 49 s (1 face) to 4.7 min (14 faces) on 16 vCPUs (AMD EPYC), summing to 6.4 min.", "r²SCAN relaxation in a fixed cell, 4 runs (cell with vacuum): from 22 s (24 atoms, 54 k-points, 4 steps) to 44 s (36 atoms, 36 k-points, 4 steps) on 16 vCPUs (AMD EPYC), summing to 2.3 min.", "r²SCAN single point, 7 runs: from 13 s (12 atoms, 1,232 k-points) to 68 s (36 atoms, 84 k-points, cell with vacuum) on 16 vCPUs, summing to 4.1 min.", "Together these used 3.4 vCPU-hours.", "These runs were for 4 cuts of its faces together."]}}